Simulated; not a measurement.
{"formula": "TaCuGe2", "space_group": "P4/nmm", "property": "relaxed structure and formation energy", "method": {"name": "r²SCAN", "program": "dft", "known_error": "On alloys and other crystals with few anions or none in our tests, it missed measured formation enthalpies by 0.05 eV per atom and volumes by 1.5% on average. Its competing phases and elements may have used one too. Put on one zero, their energies agreed within 0.13 meV per atom in nine of ten, but about one magnetic run in fifty ended in another state."}, "notes": ["A learned potential took the relaxation's first steps, and DFT finished it. No distortion of lower symmetry was looked for, except any that an order of spins or orbitals brings, so the crystal may be unstable against one.", "The values with spin–orbit coupling rest on a further run, with no atom moved. All the others leave it out.", "The hull is built from a list of measured and predicted phases of these elements, in the same method. Most of those were relaxed by a learned potential and then loosely by DFT, which in a few left the potential's cell as it was.", "In our tests the cohesive energies of 22 transition metals missed by 0.4 eV per atom on average, and a compound carries its elements' errors in proportion.", "The states at the Fermi level are averaged over about 0.1 eV.", "A label such as Ge1 counts that element's sites, in the structure's order.", "The formation energy is relative to bcc Ta, fcc Cu and diamond Ge.", "Our list of phases has no other structure of this formula, so none was compared."], "values": {"formation_energy_eV_per_atom": -0.158, "energy_above_hull_meV_per_atom": 25, "cohesive_energy_eV_per_atom": 5.06, "band_gap_eV": 0.0, "states_at_fermi_level_per_eV_per_atom": 0.24, "unenhanced_sommerfeld_coefficient_mJ_per_K2_per_mol_of_atoms": 0.56, "density_g_per_cm3": 10.74, "volume_Å3_per_atom": 15.06, "magnetic_order": "none", "formation_energy_with_spin_orbit_eV_per_atom": -0.154, "band_gap_with_spin_orbit_eV": 0.0, "states_at_fermi_level_with_spin_orbit_per_eV_per_atom": 0.21, "dimensions_of_bonding": 3, "is_polar": false, "nearest_neighbours_Å": {"Cu–Ge": 2.47, "Ge–Ge": 2.6, "Ta–Ge": 2.71}, "neighbours": {"Ta": "8 Ge (4 at 2.71 and 4 at 2.74 Å) and 4 Cu at 3.05 Å [distorted cuboctahedron]", "Cu": "4 Ge at 2.47 Å, 4 Cu at 2.60 Å and 4 Ta at 3.05 Å [cuboctahedron]", "Ge1": "4 Ge at 2.60 Å and 4 Ta at 2.74 Å", "Ge2": "4 Cu at 2.47 Å and 4 Ta at 2.71 Å"}, "shortest_distances_of_other_pairs_Å": {"Ta–Ta": 3.67}, "lowest_mixture_of_other_formulas": [{"formula": "Ta5Cu4Ge4", "space_group": "I4/m", "share_of_atoms": 0.65, "formation_energy_eV_per_atom": -0.282, "structure_is_by_analogy": true}, {"formula": "Ge", "share_of_atoms": 0.3}, {"formula": "Cu", "share_of_atoms": 0.05}], "energy_above_that_mixture_meV_per_atom": 25}, "structure": {"origin_choice": 2, "cell": {"a": 3.67, "c": 8.945}, "sites": [["Ta", "2c", 0.25, 0.25, 0.2726], ["Cu", "2a", 0.75, 0.25, 0], ["Ge", "2b", 0.75, 0.25, 0.5], ["Ge", "2c", 0.25, 0.25, 0.816]], "relaxed_in": "r²SCAN", "before_relaxation": {"source": "a calculated one from the Alexandria database", "space_group": "P4/nmm", "origin_choice": 2, "cell": {"a": 3.711, "c": 8.984}, "sites": [["Ta", "2c", 0.25, 0.25, 0.2719], ["Cu", "2a", 0.75, 0.25, 0], ["Ge", "2b", 0.75, 0.25, 0.5], ["Ge", "2c", 0.25, 0.25, 0.8135]]}}, "notes_on_the_results": {"notes": ["The relaxed crystal is itself among the listed phases, one from Alexandria.", "No lower state came from starting with parallel spins.", "Its electrons could fill whole bands, but these overlap the next by at least 0.75 eV."]}, "run_times": {"relaxation_and_ground_state": ["The learned potential PET-MAD, first guess at the structure, which DFT may not use (8 atoms): 17 s on 4 vCPUs (AMD EPYC).", "r²SCAN single point, 5 runs (8 atoms): from 5 s (256 k-points, light settings) to 20 s (726 k-points) on 4 vCPUs (AMD EPYC), summing to 55 s.", "r²SCAN relaxation (8 atoms, 294 k-points, 6 steps): 20 s on 4 vCPUs (AMD EPYC).", "r²SCAN single point with band energies (8 atoms, 384 k-points, bands at 178 k-points): 22 s on 4 vCPUs (AMD EPYC).", "r²SCAN single point with density of states (8 atoms, 144 k-points, 1,152-point k-mesh for the density of states): 14 s on 4 vCPUs (AMD EPYC).", "r²SCAN+SOC single point with density of states (8 atoms, 144 k-points, 1,152-point k-mesh for the density of states): 14 s on 16 vCPUs (AMD EPYC).", "Together these used 12 vCPU-minutes."]}}